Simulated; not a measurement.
{"film": "amorphous GeSe₂", "guest": "Bi", "charge": "0", "method": "Plane-wave PAW DFT in our DFT code, at Γ, in fixed periodic cells with one added atom of the guest. Many starts were proposed by a learned potential, and r²SCAN found every structure here, with a cutoff of 330 eV, coarse grids and a held total spin. Energies are single points at those structures, with a free spin and the program's search for lower electronic states, in r²SCAN, r²SCAN+rVV10 and PBEsol at 570 eV, and in HSE06 and DD-PBE0 at 510 eV. (The cutoffs are smooth, and the program's warnings quote their upper ends, 10% higher.) Another method may prefer another site, spin or path than r²SCAN's. DD-PBE0 is PBE0 with 1/ε∞ of exact exchange, here 0.18. A full shell with a wide gap was tested for a magnetic state only in r²SCAN. There is no spin–orbit coupling, and no thermal or zero-point term. A cell's highest filled and lowest empty Kohn–Sham levels are given where they lie at the guest, shifted for its images, which can put them outside the gap.", "cells": "The film is modelled by 6 periodic cells, with no surface, which were chosen from 10 for a low energy and a wide gap. First a learned NEP potential quenched them from the melt at a median rate of about 0.5 K/ps under 0.3 GPa, and the learned PET-MAD-S 1.6 annealed those. r²SCAN, in an earlier build of our DFT code, then aged each by keeping whichever of over 100 local disturbances lowered it, and r²SCAN+rVV10 relaxed it to zero stress. This record uses 3 of them. ", "check_against_measurements": "This film and charge haven't been checked. In the method's main check, which it missed, singly charged ions' barriers in SiO₂ and As₂Se₃ were about a quarter too low. Six looser comparisons were from 56% too low to 31% too high, and four disputed or doubtful measurements were missed by factors of 2 to 9.", "known_errors": "Cells' barriers scatter by a median 21% of their mean. A missed chain leaves a barrier too high, and a missed site too low. Searched twice as hard from another seed, 11 barriers under 2.8 eV moved by a mean of 7% (37% at worst). Higher ones are usually too high: 11 moved by a mean of 12% (39% at worst), mostly downwards. The RPA, at r²SCAN's structures, differed from 113 full shells' barriers by a mean of 4%, and VASP's r²SCAN from 14 barriers by 1%. In cells four times as large, 9 barriers at charge +1 moved by a mean of 1.4%, and 3 other saddles weren't found again. Real films have rarer and deeper traps, and other defects, than a few small cells do.", "film_alone": {"atoms_in_a_cell": {"Ge": 34, "Se": 68}, "density_g_per_cm3": 4.15, "r²SCAN_permittivity_at_Γ_as_a_median_of_three_cells": {"static": 7.86, "optical": 5.7}, "flaws_summed_over_these_cells": {"Ge with 2 bonds": 5, "Ge with 3 bonds": 3, "Se with 3 bonds": 4, "Se with 1 bonds": 1}}, "definitions": "A cell's barrier is the highest top on the lowest chain of hops found that takes the guest from its lowest site to a site at least 10 Å away, and counts from the lowest site. The search, in r²SCAN, pulled the guest from the low sites in many directions, ran elastic bands between some of them, converged the saddles that mattered, and relaxed to both sides of each. The other methods were run only at the first site and r²SCAN's one or two highest tops, so they can miss their own highest. It's that atom's own barrier, with no field and no other defect. The charge is the whole cell's, and the barrier has no correction for its images. The film's strain energy is that of its atoms as they stand, with the guest taken away, over the untouched film. Its lasting change compares the last site with the first, each emptied and relaxed. Two of the film's atoms count as bonded up to 0.33 Å over their covalent radii's sum, unless both are Si, Ge, B or P and they share two or more N, O or C neighbours. A bond is listed as broken or made only if their distance also changes by over 0.5 Å, and a metal's contacts with metals, Si or Ge aren't listed.", "this_charge's_mean_energy_over_the_stablest_at_mid-gap_eV": {"r²SCAN": 0.25, "HSE06": 0.27}, "mean_barrier_eV": {"r²SCAN": 1.56, "r²SCAN+rVV10": 1.54, "PBEsol": 1.25, "HSE06": 1.59, "DD-PBE0": 1.52}, "methods_spread_percent_of_r²SCAN's": 22, "methods_agree_on_the_cells'_order": true, "rates": {"about": "log₁₀ of the rate a second of such a move, from each method's mean barrier, with an assumed prefactor of 10¹³ a second, no field, and the film and the charge unchanged. An error of 0.2 eV is 1.5 powers of ten at 400 °C.", "100 °C": {"r²SCAN": -8.1, "r²SCAN+rVV10": -7.8, "PBEsol": -3.9, "HSE06": -8.5, "DD-PBE0": -7.5, "r²SCAN's_slowest_and_fastest_cells": [-11.7, -2.5]}, "400 °C": {"r²SCAN": 1.3, "r²SCAN+rVV10": 1.5, "PBEsol": 3.6, "HSE06": 1.1, "DD-PBE0": 1.6, "r²SCAN's_slowest_and_fastest_cells": [-0.7, 4.4]}}, "by_cell": {"cell 1": {"search": "237 pulls and 15 bands met 140 sites and 37 converged saddles, in 15,191 force calls, of which the last 4,023 gained little or nothing.", "barrier_eV": {"r²SCAN": 1.15, "r²SCAN+rVV10": 1.14, "PBEsol": 0.63, "HSE06": 1.05, "DD-PBE0": 0.96, "r²SCAN in VASP 6.6.1": 1.14}, "r²SCAN": {"lowest_site": {"film's_bonds_changed": {"broken": {"Se–Se": 1}}, "neighbours_Å": "Se 2.64, Se 2.67", "guest's_Bader_charge_e": 0.79, "cell's_moment_μB": 1.0, "guest's_Hirshfeld_moment_μB": 0.55, "film's_strain_energy_eV": 1.64, "atoms_within_3.6_Å_of_the_guest_xyz": "Se 1.33 1.99 -1.12; Se 1.32 0.01 2.32; Se -2.08 1.72 1.99"}, "highest_top": {"distance_from_the_lowest_site_Å": 8.9, "film's_bonds_changed_since_then": {"broken": {"Ge–Se": 2}, "made": {"Ge–Se": 1, "Se–Se": 1}}, "neighbours_Å": "Se 2.71, Se 2.71, Se 3.00, Se 3.21", "guest's_Bader_charge_e": 0.93, "cell's_moment_μB": 1.0, "guest's_Hirshfeld_moment_μB": 0.25, "film's_strain_energy_eV": 2.71, "atoms_within_3.6_Å_of_the_guest_xyz": "Se -2.50 -0.72 -0.76; Se 0.07 -0.89 2.56; Se 1.96 -2.20 -0.51; Se 1.92 2.55 0.33; Se 0.48 1.41 -2.96; Ge 0.73 -2.89 1.52; Ge 0.29 3.11 -1.30; Se -1.81 3.02 -0.14"}, "hops": [{"top_eV": 0.85, "neighbours_at_the_top_Å": "Se 2.85, Se 2.88, Se 2.96, Se 2.98, Ge 3.12", "next_site_eV": 0.29, "neighbours_there_Å": "Ge 2.81, Se 2.82, Se 3.08, Se 3.20, Se 3.23, Se 3.25", "guest_moves_Å": 4.7, "film's_largest_move_Å": 1.2, "lesser_sites_passed": 1}, {"top_eV": 0.5, "neighbours_at_the_top_Å": "Ge 2.81, Se 2.97, Se 3.01, Se 3.05", "next_site_eV": 0.24, "neighbours_there_Å": "Ge 2.81, Se 2.82, Se 2.89, Se 3.14, Se 3.24", "guest_moves_Å": 0.8, "film's_largest_move_Å": 1.3}, {"top_eV": 1.09, "neighbours_at_the_top_Å": "Se 2.78, Se 2.79, Ge 2.98, Se 3.14, Se 3.16, Se 3.18", "next_site_eV": 0.42, "neighbours_there_Å": "Se 2.73, Se 2.76, Ge 2.91, Se 3.15, Se 3.22", "guest_moves_Å": 2.3, "film's_largest_move_Å": 2.1, "lesser_sites_passed": 2}, {"top_eV": 1.15, "neighbours_at_the_top_Å": "Se 2.71, Se 2.71, Se 3.00, Se 3.21", "next_site_eV": 0.86, "neighbours_there_Å": "Se 2.69, Se 2.75, Se 3.19, Se 3.28", "guest_moves_Å": 3.3, "film's_largest_move_Å": 2.2, "lesser_sites_passed": 3}, {"top_eV": 1.12, "neighbours_at_the_top_Å": "Se 2.69, Se 2.75, Se 3.19, Se 3.25", "next_site_eV": 0.49, "neighbours_there_Å": "Se 2.79, Se 2.87, Se 3.00, Se 3.02, Se 3.10", "guest_moves_Å": 0.3, "film's_largest_move_Å": 1.9, "lesser_sites_passed": 1}, {"top_eV": 1.12, "neighbours_at_the_top_Å": "Se 2.74, Se 2.82, Se 3.26", "next_site_eV": 1.01, "neighbours_there_Å": "Se 2.77, Se 2.82, Se 3.07", "guest_moves_Å": 2.3, "film's_largest_move_Å": 0.8}], "film's_bonds_changed_at_the_end": {"broken": {"Ge–Se": 3}, "made": {"Ge–Se": 2, "Se–Se": 1}}, "lasting_change_in_the_film_eV": 0.45}}, "cell 2": {"search": "91 pulls and 3 bands met 97 sites and 13 converged saddles, in 5,680 force calls, of which the last 4,232 gained little or nothing.", "barrier_eV": {"r²SCAN": 1.83, "r²SCAN+rVV10": 1.82, "PBEsol": 1.61, "HSE06": 1.95, "DD-PBE0": 1.89}, "r²SCAN": {"lowest_site": {"film's_bonds_changed": {"broken": {"Se–Se": 1}}, "neighbours_Å": "Se 2.67, Se 2.71, Se 3.22", "guest's_Bader_charge_e": 0.82, "cell's_moment_μB": 1.0, "guest's_Hirshfeld_moment_μB": 0.65, "highest_filled_level": {"share_on_the_guest": 0.45}, "film's_strain_energy_eV": 1.86, "atoms_within_3.6_Å_of_the_guest_xyz": "Se 2.42 -0.27 1.10; Se -1.16 -2.01 1.40; Se -3.14 0.61 -0.42; Se 0.65 3.45 -0.20"}, "highest_top": {"distance_from_the_lowest_site_Å": 6.9, "film's_bonds_changed_since_then": {"made": {"Ge–Se": 1}}, "neighbours_Å": "Se 2.79, Se 3.04, Se 3.10", "guest's_Bader_charge_e": 0.82, "cell's_moment_μB": 1.0, "guest's_Hirshfeld_moment_μB": 0.65, "film's_strain_energy_eV": 1.94, "atoms_within_3.6_Å_of_the_guest_xyz": "Se 1.64 -1.17 -1.93; Se -1.70 2.39 0.78; Se 0.84 -1.52 2.57; Se 0.33 2.14 -2.55"}, "hops": [{"top_eV": 0.84, "neighbours_at_the_top_Å": "Se 2.77, Se 2.94, Se 3.11", "next_site_eV": 0.46, "neighbours_there_Å": "Se 2.72, Se 2.77, Se 3.15", "guest_moves_Å": 3.2, "film's_largest_move_Å": 1.5, "lesser_sites_passed": 2}, {"top_eV": 1.18, "neighbours_at_the_top_Å": "Se 2.74, Se 2.79, Ge 3.02, Se 3.14, Se 3.17", "next_site_eV": 0.96, "neighbours_there_Å": "Se 2.72, Se 2.75, Ge 2.87, Ge 3.23, Se 3.25", "guest_moves_Å": 1.6, "film's_largest_move_Å": 1.2, "lesser_sites_passed": 1}, {"top_eV": 1.32, "neighbours_at_the_top_Å": "Se 2.73, Ge 2.79, Se 3.03, Se 3.05, Se 3.12, Se 3.18, Se 3.27", "next_site_eV": 0.76, "neighbours_there_Å": "Ge 2.77, Se 2.88, Se 2.99, Se 3.04, Se 3.13, Se 3.19", "guest_moves_Å": 1.3, "film's_largest_move_Å": 1.2}, {"top_eV": 1.83, "neighbours_at_the_top_Å": "Se 2.79, Se 3.04, Se 3.10", "next_site_eV": 0.8, "neighbours_there_Å": "Se 2.80, Se 2.95, Se 3.09, Se 3.20", "guest_moves_Å": 3.7, "film's_largest_move_Å": 0.5}, {"top_eV": 1.44, "neighbours_at_the_top_Å": "Se 2.71, Se 2.81, Se 3.25", "next_site_eV": 1.36, "neighbours_there_Å": "Se 2.67, Se 2.83", "guest_moves_Å": 3.3, "film's_largest_move_Å": 0.6, "lesser_sites_passed": 1}], "film's_bonds_changed_at_the_end": {"made": {"Ge–Se": 1}}, "lasting_change_in_the_film_eV": -0.08}}, "cell 3": {"search": "10 paths that a learned potential proposed, 237 pulls (74 of them drawing together atoms of the film that had lost a bond) and 17 bands met 215 sites and 45 converged saddles, in 17,920 force calls, of which the last 4,766 gained little or nothing.", "barrier_eV": {"r²SCAN": 1.71, "r²SCAN+rVV10": 1.65, "PBEsol": 1.52, "HSE06": 1.75, "DD-PBE0": 1.71}, "r²SCAN": {"lowest_site": {"film's_bonds_changed": {"broken": {"Ge–Se": 2, "Se–Se": 1}, "made": {"Ge–Se": 2}}, "neighbours_Å": "Se 2.69, Se 2.69, Se 2.69", "guest's_Bader_charge_e": 1.04, "cell's_moment_μB": 1.0, "film's_strain_energy_eV": 2.34, "atoms_within_3.6_Å_of_the_guest_xyz": "Se -2.42 0.49 -1.05; Se 1.36 2.15 -0.89; Se 0.39 -1.96 -1.80; Se -1.75 -2.66 1.17"}, "highest_top": {"distance_from_the_lowest_site_Å": 10.0, "film's_bonds_changed_since_then": {"broken": {"Ge–Se": 3}, "made": {"Ge–Se": 3, "Se–Se": 1}}, "neighbours_Å": "Se 2.81, Ge 2.82, Se 3.25", "guest's_Bader_charge_e": 0.77, "cell's_moment_μB": 1.0, "guest's_Hirshfeld_moment_μB": 0.52, "film's_strain_energy_eV": 1.95, "atoms_within_3.6_Å_of_the_guest_xyz": "Se -2.58 -0.75 -0.82; Ge -0.65 -2.41 -1.31; Se 2.20 -0.33 -2.38; Se -2.38 0.17 2.48; Se -0.40 2.29 -2.64"}, "hops": [{"top_eV": 1.09, "neighbours_at_the_top_Å": "Se 2.69, Se 2.96, Se 3.02, Se 3.08, Ge 3.12", "next_site_eV": 0.12, "neighbours_there_Å": "Se 2.65, Se 2.72, Ge 2.79", "guest_moves_Å": 0.4, "film's_largest_move_Å": 1.5, "lesser_sites_passed": 2}, {"top_eV": 1.48, "neighbours_at_the_top_Å": "Se 2.73, Se 2.74, Se 2.97, Ge 2.98", "next_site_eV": 0.28, "neighbours_there_Å": "Se 2.68, Se 2.69, Se 2.75", "guest_moves_Å": 4.8, "film's_largest_move_Å": 1.8, "lesser_sites_passed": 9}, {"top_eV": 1.33, "neighbours_at_the_top_Å": "Se 2.67, Se 2.75, Se 2.98, Se 3.20", "next_site_eV": 0.29, "neighbours_there_Å": "Se 2.71, Se 2.75, Se 2.77, Se 3.15, Se 3.16", "guest_moves_Å": 3.5, "film's_largest_move_Å": 1.1, "lesser_sites_passed": 2}, {"top_eV": 1.41, "neighbours_at_the_top_Å": "Se 2.64, Se 2.76, Ge 2.79, Se 3.12, Se 3.18", "next_site_eV": 0.21, "neighbours_there_Å": "Se 2.77, Ge 2.80, Se 2.85, Se 2.98, Se 3.13", "guest_moves_Å": 0.8, "film's_largest_move_Å": 2.8, "lesser_sites_passed": 5}, {"top_eV": 1.08, "neighbours_at_the_top_Å": "Se 2.72, Se 2.72, Se 2.96, Ge 3.23", "next_site_eV": 0.15, "neighbours_there_Å": "Se 2.67, Se 2.70, Se 3.19", "guest_moves_Å": 3.8, "film's_largest_move_Å": 1.9, "lesser_sites_passed": 1}, {"top_eV": 1.71, "neighbours_at_the_top_Å": "Se 2.81, Ge 2.82, Se 3.25", "next_site_eV": 0.98, "neighbours_there_Å": "Se 2.68, Ge 2.80, Se 3.26", "guest_moves_Å": 5.7, "film's_largest_move_Å": 2.0, "lesser_sites_passed": 5}], "film's_bonds_changed_at_the_end": {"broken": {"Ge–Se": 3}, "made": {"Ge–Se": 2, "Se–Se": 1}}, "lasting_change_in_the_film_eV": -0.26}}}, "doubts": ["Some of these results are doubtful; see the notes after them."], "notes_on_the_results": {"doubts": ["At the lowest site in cell 1, the guest binds to or undoes a flaw of the cell's own (Ge with 2 bonds, Se with 3 bonds), which may hold some of the charge, and may be rarer in a real film.", "At the lowest site in cell 3, in r²SCAN, r²SCAN+rVV10 and PBEsol, an electron lies in the film, away from the guest.", "At the lowest site in cell 3, in HSE06 and DD-PBE0, much of the spin lies in the film, away from the guest.", "At the lowest site in cell 3, the guest binds to or undoes a flaw of the cell's own (Se with 1 bonds), which may hold some of the charge, and may be rarer in a real film."]}, "run_times": ["further relaxations at one charge, in r²SCAN at the searches' cutoff, in our DFT code, 3 runs (103 atoms): 267 to 312 s each on one H100.", "a stretch of the search for hops, in r²SCAN at the searches' cutoff, in our DFT code, 6 runs (103 atoms): 893 to 2,643 s each on one H100.", "bands that could complete a lower chain, in r²SCAN at the searches' cutoff, in our DFT code, 4 runs (103 atoms): 89 to 149 s each on one H100.", "single points in r²SCAN, with the search for lower states, in our DFT code, 12 runs (102 to 103 atoms): 248 to 5,347 s each on 8 vCPUs (AMD EPYC 9755).", "single points in r²SCAN, then r²SCAN+rVV10, then PBEsol, with the search for lower states, in our DFT code, 7 runs (103 atoms): 885 to 2,493 s each on 8 vCPUs (AMD EPYC 9755).", "single points in HSE06, then DD-PBE0, with the search for lower states, in our DFT code, 7 runs (103 atoms): 40 to 66 s each on one H100.", "relaxations of the film with the guest taken out, in r²SCAN at the searches' cutoff, in our DFT code, 3 runs (102 atoms): 839 to 1,059 s each on 4 vCPUs (AMD EPYC 9755).", "searches for saddles and their ends with a learned potential, and not DFT, 2 runs (103 atoms): 513 to 545 s each on one shared H100.", "saddles from proposed paths, in r²SCAN at the searches' cutoff, in our DFT code (103 atoms): 868 s on one H100."]}